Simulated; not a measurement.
{"formula": "BaSnS2", "space_group": "P2_1/c", "property": "Mössbauer parameters", "of": {"nucleus": "119Sn"}, "method": {"name": "r²SCAN+rVV10", "program": "dft", "known_error": "In our tests its isomer shifts missed 27 measured ones by 0.12 mm/s on average, and its splittings were typically a quarter off, and too large for tin(II)."}, "notes": ["The parameters are for atoms at rest. Velocities are for the γ ray of 23.87 keV. The splitting has the sign of eQVzz, for the excited level's tabulated quadrupole moment Q of −132 mb (Stone, IAEA, INDC(NDS)-0833, 2021).", "The isomer shift is against CaSnO₃ or SnO₂, from the density at the nucleus by a straight line that is fitted to the measured shifts of 27 sites. How well it ranks similar crystals hasn't been tested.", "Spin–orbit coupling is left out, which can move the gradients at and beside Sn. In our tests it moved some heavy elements' by next to nothing, and Bi's in Bi₂Se₃ by over half.", "The remaining notes are on the crystal's structure and ground state.", "The gap in r²SCAN+rVV10 is typically 20 to 30% too narrow, by our tests."], "structure": {"cell": {"a": 6.102, "b": 12.155, "c": 6.262, "beta": 97.26}, "sites": [["Ba", "4e", 0.063, 0.1188, 0.2594], ["Sn", "4e", 0.4527, 0.6317, 0.6979], ["S", "4e", 0.1311, 0.125, 0.7669], ["S", "4e", 0.4221, 0.6605, 0.1061]], "relaxed_in": "r²SCAN+rVV10", "starting_structure": "a measured one from the Crystallography Open Database"}, "values": {"sites": {"Sn": {"isomer_shift_mm_per_s": 2.86, "quadrupole_splitting_mm_per_s": 1.57, "Vzz_1e21_V_per_m2": -18.6, "asymmetry": 0.32, "Vzz_axis": "at 44° to its shortest bond (to S)"}}}, "ground_state": {"method": "r²SCAN+rVV10", "program": "dft", "energy_above_hull_meV_per_atom": 0, "magnetic_order": "none"}, "notes_on_the_results": {"notes": ["By Löwdin's projections, Sn's valence shell holds 1.64 s and 1.89 p electrons, of which the p orbital along the axis of Vzz holds 0.80 electrons, and the two across it 0.55 each on average. These counts move charge from anions to cations, so they compare only between sites with like neighbours, and to about 0.03 electron. In our tests such counts followed large changes of a gradient, but not always those of about 10%. In a few test crystals an s electron was worth about +3.6 mm/s of shift, and a p electron −0.4."]}, "run_times": {"this_property": ["r²SCAN+rVV10 single point with electric field gradients (16 atoms, 84 k-points): 10 s on 16 vCPUs (AMD EPYC).", "r²SCAN+rVV10 single point (16 atoms, 84 k-points): 16 s on 16 vCPUs (AMD EPYC).", "Together these used 6.9 vCPU-minutes."]}}